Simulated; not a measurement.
{"property": "XPS core-level shifts at a defect", "host": "silicon", "formula": "Si", "space_group": "Fd-3m", "defect": "B on a site of Si next to an interstitial Ni", "symbol": "B_Si–Ni_i(-1)", "charge": -1, "series": ["Core-level shifts of Ni in silicon", "Core-level shifts of B in silicon", "Core-level shifts of the host's atoms around a guest on a site of Si next to an interstitial Ni in silicon"], "method": "Every value is calculated by DFT, and not measured, in the plane-wave PAW program VASP 6.6.1. The cell has 216 sites, on a lattice from r²SCAN in our DFT code, with one mean-value k-point, a cutoff of 320 eV, a finer grid for the density than usual and the PAW files B_GW, Ni and Si_GW. The start is the lowest state of this charge in an earlier search of many sites, shapes and spins, in r²SCAN and HSE06. Its relaxation is in the meta-GGA r²SCAN, as a closed shell. That state's bonds, charges and core levels are used to choose at most three atoms, within 5.5 Å of the defect. On that structure, r²SCAN, the screened hybrid HSE06 and the GGA PBEsol give each one's binding energy as the difference of two total energies (ΔSCF), without and with a whole core hole. Its electron leaves the cell, the valence electrons relax, and the atoms and the other core electrons are held. The hole has no spin, and there is no spin–orbit coupling. Such an energy holds a constant of the PAW file, so only its shift is given, from a reference in the same supercell. Our own code aligns each cell with the perfect one by its far atoms' core levels, and takes out the potential of a charged defect's images, as Kumagai and Oba's point charges (Phys. Rev. B 89, 195205) in the crystal's calculated static permittivity. The warm-ups start from neutral atoms' density, which in a charged cell draws a harmless warning from VASP's mixer (BRMIX).", "definitions": "A positive shift is to a higher binding energy. It's that between two peaks of one sample, with one Fermi level, in the limit of few defects. A defect that moves the Fermi level also moves all the peaks together, which isn't counted. A charged defect's own potential is counted, with no screening by free carriers or by a nearby defect of the other sign. The initial-state part is from the Kohn–Sham core level in the ground state, and the screening part is the rest, which is negative where the electrons screen the hole better than at the reference. The final state is the one that an SCF with a closed shell reached, and there are no satellites, widths or intensities. Few atoms lie beside a dilute defect, so a shift doesn't show that its peak could be seen. A small v is a vacancy.", "lab_check": "This method missed its lab check, whose mark was a mean miss of 25%. On 36 shifts of a host's atom with one or two known bonds changed, r²SCAN's mean miss was 0.63 eV, or 56% of the measured shifts' mean size (59% in HSE06 and 52% in PBEsol). Of the 34 that were measured at 0.3 eV or more, it gave 33 the right sign and 1 almost no shift, but it gave the smaller shift of Si–H in silicon the wrong sign. All are lines of O, C, Si, Ge or As, so no metal's line was checked, and none was measured at a lone defect in a bulk crystal. They are of the same bond at a surface, at an interface or in a film, where its strain, screening and charge differ. Our shift was too large in 13 of the 14 where our defect was charged (mostly O–H), and too small in 15 of the 22 where it was neutral. On 6 shifts between two forms of a guest, mostly in heavily doped or implanted samples, r²SCAN's mean miss was 2.55 eV (89%), with every sign right. Most of that miss is from two shifts in SiO₂ between forms of opposite charge, which it made about 2.5 times too large.", "known_error": "In our tests in r²SCAN, a cell about twice as large moved 35 shifts at 16 charged defects by a mean 0.02 eV (1.5% of their mean size) and at most 0.08, and 12 shifts at 6 neutral ones by a mean 0.04 eV (6%) and at most 0.15, at a deep defect in silicon. A cutoff of 600 eV with harder PAW files for the light elements moved 20 shifts by a mean 0.01 eV (0.7%). Like atoms' core levels in the perfect cells differ by up to 0.04 eV, and mostly by under 0.01, so a shift of under 0.1 eV means little. Searching 61 defects again, with three times the random moves, found a lower state at 7 of their 183 stable charges (4%).", "notes": ["With one k-point, atoms that should be alike beside a deep defect in silicon can differ in their places and shifts, and the most shifted of them is the one given. ", "In our test on one pair of gas molecules, the frozen core of this PAW file for B made the B 1s shift 7% larger than all-electron ΔSCF's in PySCF.", "In our tests on a few gas molecules, the frozen core of this PAW file for Si made Si 2p shifts about 10% larger than all-electron ΔSCF's in PySCF with bonds to F or Cl, and about 20% with bonds to O."], "lines": [{"line": "Ni 2p", "atom": "Ni1", "which": "the defect's own Ni", "neighbours_in_r²SCAN": "1 B at 2.02 Å and 6 Si at 2.37 to 2.48 Å", "against": "the line of Ni_i(0) in the same crystal", "shift_eV": {"r²SCAN": -0.53, "HSE06": -0.63, "PBEsol": -0.47}, "agreement_between_methods": "The three methods agree on the sign. They span 0.16 eV, or 29% of their mean size.", "parts_in_r²SCAN_eV": {"initial_state": -0.33, "screening": -0.2}, "alignment_and_images_included_in_r²SCAN_eV": -0.24, "reference_sites_in_r²SCAN": [{"neighbours": "6 Si at 2.29 to 2.35 Å"}]}, {"line": "B 1s", "atom": "B2", "which": "the defect's own B", "neighbours_in_r²SCAN": "1 Ni at 2.02 Å and 4 Si at 2.03 to 2.14 Å", "against": "the line of B_Si(-1) in the same crystal", "shift_eV": {"r²SCAN": 0.26, "HSE06": 0.24, "PBEsol": 0.23}, "agreement_between_methods": "The three methods agree on the sign. They span 0.03 eV, or 12% of their mean size.", "parts_in_r²SCAN_eV": {"initial_state": 0.29, "screening": -0.03}, "alignment_and_images_included_in_r²SCAN_eV": 0.04, "reference_sites_in_r²SCAN": [{"neighbours": "4 Si at 2.08 Å"}]}, {"line": "Si 2p", "atom": "Si6", "which": "the Si whose bonds the defect changes most, or one of several such, which is on or near a site of its own, 2.1 Å from the nearest part of the defect", "neighbours_in_r²SCAN": "1 B at 2.14 Å, 1 Ni at 2.37 Å and 3 Si at 2.37 to 2.43 Å", "against": "the line of Si in the perfect crystal", "shift_eV": {"r²SCAN": -0.23, "HSE06": -0.24, "PBEsol": -0.21}, "agreement_between_methods": "The three methods agree on the sign. They span 0.03 eV, or 13% of their mean size.", "parts_in_r²SCAN_eV": {"initial_state": -0.23, "screening": 0.0}, "alignment_and_images_included_in_r²SCAN_eV": -0.21, "reference_sites_in_r²SCAN": [{"neighbours": "4 Si at 2.36 Å"}]}], "structure_in_r²SCAN": {"shape": "One Ni lies between the sites, with 1 B at 2.02 Å and 9 Si at 2.37 to 2.99 Å. One B lies on a 4-fold site of Si, with 1 Ni at 2.02 Å and 4 Si at 2.03 to 2.14 Å. Those two atoms are 2.02 Å apart.", "largest_force_eV_per_Å": 0.02, "triplet_above_the_closed_shell_at_this_structure_and_k_point_eV": 0.96, "nearest_and_most_shifted_atoms": {"columns": "atom, x, y and z (Å from the defect's middle), and initial-state shift (eV; B 1s, Ni 2p and Si 2p) from its own site in the perfect crystal, or for one of the defect's own atoms from its reference", "rows": ["Ni1 0.578 0.584 -0.585 -0.33", "B2 -0.578 -0.584 0.586 +0.29", "Si3 -1.747 -1.754 1.754 -0.28", "Si4 0.669 -1.787 -0.663 -0.22", "Si5 0.671 0.665 1.788 -0.22", "Si6 -1.786 0.665 -0.663 -0.23", "Si7 -0.546 2.144 -2.141 -0.25", "Si8 2.145 -0.546 -2.138 -0.25", "Si9 2.148 2.141 0.548 -0.25", "Si10 0.839 0.837 -3.538 -0.25", "Si11 0.840 3.541 -0.834 -0.25", "Si12 3.548 0.836 -0.834 -0.25", "Si13 -3.198 -0.543 3.205 -0.33", "Si14 -0.537 -3.204 3.207 -0.33", "Si15 -3.200 -3.205 0.544 -0.33", "Si16 2.154 -3.203 0.522 -0.30", "Si17 -0.517 2.148 3.205 -0.30", "Si18 -0.517 -3.204 -2.146 -0.30", "Si19 -3.199 -0.522 -2.148 -0.30", "Si20 -3.200 2.149 0.524 -0.30"]}, "references": {"B_Si(-1)": "One B lies on a 4-fold site of Si, with 4 Si at 2.08 Å.", "Ni_i(0)": "One Ni lies between the sites, with 6 Si at 2.29 to 2.35 Å."}, "primitive_cell_Å": ["0.0000 2.7221 -2.7221", "-2.7221 -2.7221 0.0000", "0.0000 2.7221 2.7221"], "supercell_matrix": [[-3, -6, -3], [-3, 0, 3], [-3, 0, -3]], "nearest_image_Å": 16.3}, "run_times": ["r²SCAN relaxation in VASP, with core levels and a triplet's single point, 3 runs (216 to 217 atoms): 1,696 to 2,395 s each on 16 vCPUs (Intel Xeon).", "r²SCAN relaxation of the perfect cell in VASP, with core levels (216 atoms): 389 s on 16 vCPUs (AMD EPYC).", "r²SCAN single point in VASP, and its Bader charges in critic2 (216 atoms): 1,097 s on 16 vCPUs (AMD EPYC).", "r²SCAN single points without a core hole and with each, in VASP, from a semilocal warm-up, 4 runs (216 to 217 atoms): 558 to 3,825 s each on 16 vCPUs (AMD EPYC).", "HSE06 single point without a core hole, in VASP, from a semilocal warm-up, 4 runs (216 to 217 atoms): 1,263 to 2,989 s each on 16 vCPUs (AMD EPYC).", "HSE06 single point with a core hole, in VASP, from a semilocal warm-up, 6 runs (216 to 217 atoms): 1,091 to 5,126 s each on 16 vCPUs (AMD EPYC).", "PBEsol single points without a core hole and with each, in VASP, from a semilocal warm-up, 4 runs (216 to 217 atoms): 506 to 1,212 s each on 16 vCPUs (AMD EPYC).", "PBEsol single point without a core hole, in VASP, from a semilocal warm-up (216 atoms): 176 s on 16 vCPUs (AMD EPYC)."]}